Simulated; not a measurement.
{"formula": "Na3PaNp2Te6", "space_group": "C2/m", "property": "magnetic ground state among collinear orders", "method": {"name": "r²SCAN+rVV10", "program": "dft", "known_error": "On compounds of Ce, Yb and the actinides in our tests, it told rightly whether a magnet has a net moment or is an antiferromagnet in 29 of 41, and gave moments to 30 of 43 that have no magnetic order."}, "notes": ["The moments are spins alone, and a site's is that within a sphere whose radius is about 0.4 of its atom's shortest bond.", "A label such as Te1 counts that element's sites, in the structure's order.", "The values with spin–orbit coupling rest on a further run, with no atom moved and the spins started along c. All the others leave it out. A small change in an actinide's spin doesn't show that the coupling matters little.", "The polarisation is averaged over about 0.1 eV.", "Few compounds of Pa have been made, so a missing competing phase is likelier than usual.", "A partly filled 5f shell has several states in r²SCAN, and a calculation can end in one that is up to 0.1 eV per atom above the lowest, with another gap and another ranking of the magnetic orders. In our tests, r²SCAN's volumes for metals with moments on uranium, plutonium or americium ran from 6% too small to 15% too large.", "The moments on protactinium and neptunium are the spins alone, without the orbital moment, which opposes the spin and is usually as large or larger. The real moments on protactinium and neptunium, and their order, may be quite different, and in many such metals they vanish.", "The fillings of the 5f orbitals in these states weren't compared, so some of the difference between them may not be a coupling of the spins.", "r²SCAN+rVV10 can give a metal moments that are too large, or that the real one lacks, and can choose the wrong order."], "caution": "Some of these results are doubtful; see the notes after them.", "values": {"magnetic_order": "ferromagnetic", "kind_of_order_is_decided_in_this_method": true, "net_moment_μB_per_formula_unit": 10.0, "magnetisation_T": 0.3, "site_moments_μB": {"Pa": 1.42, "Np": 3.92, "Te1": -0.04, "Te2": -0.05}, "spin_polarisation_at_fermi_level_percent": 100, "whole_band_gap_of_the_insulating_spin_eV": 2.12, "with_spin_orbit": {"sizes_of_spin_moments_μB": {"Pa": 1.28, "Np": 3.77}, "net_spin_moment_μB_per_formula_unit": 9.68}, "without_it_on_the_same_k_points": {"sizes_of_spin_moments_μB": {"Pa": 1.42, "Np": 3.92}, "net_spin_moment_μB_per_formula_unit": 10.0}, "list_of_orders": [{"order": "parallel spins", "energy_meV_per_magnetic_atom": 0}, {"order": "spins opposed in none of the Np–Pa pairs at 4.45 Å, half of the Np–Np pairs at 4.46 Å and none of the Pa–Pa pairs at 7.89 Å", "energy_meV_per_magnetic_atom": 27}, {"order": "spins opposed in none of the Np–Pa pairs at 4.45 Å, half of the Np–Np pairs at 4.46 Å and all of the Pa–Pa pairs at 7.89 Å", "energy_meV_per_magnetic_atom": 28}, {"order": "spins opposed in all of the Np–Pa pairs at 4.45 Å, all of the Np–Np pairs at 4.46 Å and none of the Pa–Pa pairs at 7.89 Å", "energy_meV_per_magnetic_atom": 33}]}, "structure": {"cell": {"a": 7.765, "b": 13.39, "c": 7.892, "beta": 108.93}, "sites": [["Na", "2a", 0, 0, 0], ["Na", "4g", 0, 0.3328, 0], ["Pa", "2d", 0, 0.5, 0.5], ["Np", "4h", 0, 0.168, 0.5], ["Te", "4i", 0.2503, 0, 0.7422], ["Te", "8j", 0.247, 0.3351, 0.7435]], "relaxed_in": "r²SCAN+rVV10", "starting_structure": "a calculated one from the Alexandria database"}, "ground_state": {"method": "r²SCAN+rVV10", "program": "dft", "energy_above_hull_meV_per_atom": 10}, "notes_on_the_results": {"notes": ["By their coarse meshes of k-points, the list's energies can be several meV off.", "This is the lowest state found from 15 collinear starts. The list's distances and energies, per Pa or Np atom, are from rougher runs with fewer k-points, on the structure relaxed from parallel spins. With the two compared states relaxed and with the full k-points, the best other state lies 22 meV per Pa or Np atom higher. The list leaves out further states, from +33 up.", "It is a half-metal, with its gap in the minority spin. DFT can miss strong correlation in the 5f bands of protactinium and neptunium, so the real states at the Fermi level may be quite different."]}}